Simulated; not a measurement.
{"formula": "Ba2ZnSi2O7", "space_group": "C2/c", "property": "infrared spectrum", "method": {"name": "r²SCAN, from the harmonic vibrations at Γ and the Born charges", "program": "dft", "known_error": "In our tests of r²SCAN on 200 measured infrared and Raman lines of 41 crystals, half of the frequencies were within 1.6% and nine in ten within 7%, soft ones worst, but no intensity was compared with a measurement."}, "notes": ["By symmetry, the optical modes are 17Ag + 19Bg, seen in Raman spectra alone; and 16Au + 17Bu, seen in infrared spectra alone.", "The lines are at their harmonic, transverse frequencies. Stability away from Γ wasn't calculated. Intensities are areas, averaged over directions and for a mole of the formula as it's written. A relative one has the largest as 100, and is null where symmetry forbids the line. Brackets give the direction of the field that is absorbed. Only the main shares of the kinetic energy are given. A line with no motion named may still stretch bonds.", "The remaining notes are on the crystal's structure and ground state.", "The gap in r²SCAN is typically 20 to 30% too narrow, by our tests."], "caution": "Some of these results are doubtful; see the notes after them.", "structure": {"cell": {"a": 8.44, "b": 10.74, "c": 8.448, "beta": 111.07}, "sites": [["Ba", "8f", 0.2263, 0.0424, 0.4738], ["Zn", "4e", 0, 0.7416, 0.25], ["Si", "8f", 0.1141, 0.2816, 0.1371], ["O", "4e", 0, 0.3333, 0.25], ["O", "8f", 0.0286, 0.3525, 0.9555], ["O", "8f", 0.1093, 0.1323, 0.1322], ["O", "8f", 0.199, 0.1573, 0.7649]], "relaxed_in": "r²SCAN", "starting_structure": "a measured one from the Crystallography Open Database"}, "values": {"infrared_active_lines": 33, "strongest_line_cm-1": 895, "its_intensity_km_per_mol": 1414, "total_intensity_km_per_mol": 7133, "highest_polar_longitudinal_frequency_cm-1": 1051, "lines": [{"frequency_cm-1": 71, "symmetry": "Bg", "relative_intensity": null, "raman_active": true, "kinetic_energy": "O 45%, Zn 26%, Ba 18%"}, {"frequency_cm-1": 76, "symmetry": "Ag", "relative_intensity": null, "raman_active": true, "kinetic_energy": "Ba 93%"}, {"frequency_cm-1": 76, "symmetry": "Au (∥ b)", "relative_intensity": 0, "raman_active": false, "kinetic_energy": "Ba 95%"}, {"frequency_cm-1": 87, "symmetry": "Bu (⊥ b)", "relative_intensity": 0, "raman_active": false, "kinetic_energy": "Ba 91%"}, {"frequency_cm-1": 89, "symmetry": "Bg", "relative_intensity": null, "raman_active": true, "kinetic_energy": "Ba 87%"}, {"frequency_cm-1": 96, "symmetry": "Bg", "relative_intensity": null, "raman_active": true, "kinetic_energy": "Ba 75%"}, {"frequency_cm-1": 99, "symmetry": "Ag", "relative_intensity": null, "raman_active": true, "kinetic_energy": "Ba 80%"}, {"frequency_cm-1": 101, "symmetry": "Ag", "relative_intensity": null, "raman_active": true, "kinetic_energy": "Ba 83%"}, {"frequency_cm-1": 105, "symmetry": "Bu (⊥ b)", "relative_intensity": 4, "raman_active": false, "kinetic_energy": "Ba 40%, Zn 31%, O 21%"}, {"frequency_cm-1": 112, "symmetry": "Bg", "relative_intensity": null, "raman_active": true, "kinetic_energy": "Ba 89%"}, {"frequency_cm-1": 116, "symmetry": "Bu (⊥ b)", "relative_intensity": 9, "raman_active": false, "kinetic_energy": "Ba 43%, Zn 25%, O 21%"}, {"frequency_cm-1": 124, "symmetry": "Au (∥ b)", "relative_intensity": 0, "raman_active": false, "kinetic_energy": "Ba 93%"}, {"frequency_cm-1": 130, "symmetry": "Ag", "relative_intensity": null, "raman_active": true, "kinetic_energy": "Zn 47%, O 25%, Ba 22%"}, {"frequency_cm-1": 132, "symmetry": "Bg", "relative_intensity": null, "raman_active": true, "kinetic_energy": "Zn 55%, O 21%, Si 18%"}, {"frequency_cm-1": 148, "symmetry": "Bu (⊥ b)", "relative_intensity": 0, "raman_active": false, "kinetic_energy": "O 91%", "motion": "bends Si₂O₇ groups"}, {"frequency_cm-1": 150, "symmetry": "Au (∥ b)", "relative_intensity": 5, "raman_active": false, "kinetic_energy": "Zn 54%, Ba 35%"}, {"frequency_cm-1": 151, "symmetry": "Ag", "relative_intensity": null, "raman_active": true, "kinetic_energy": "O 71%", "motion": "turns Si₂O₇ groups"}, {"frequency_cm-1": 169, "symmetry": "Bu (⊥ b)", "relative_intensity": 26, "raman_active": false, "kinetic_energy": "O 67%, Zn 21%"}, {"frequency_cm-1": 173, "symmetry": "Bg", "relative_intensity": null, "raman_active": true, "kinetic_energy": "O 57%, Ba 20%, Si 16%"}, {"frequency_cm-1": 175, "symmetry": "Au (∥ b)", "relative_intensity": 1, "raman_active": false, "kinetic_energy": "O 73%, Si 20%", "motion": "turns Si₂O₇ groups"}, {"frequency_cm-1": 179, "symmetry": "Ag", "relative_intensity": null, "raman_active": true, "kinetic_energy": "O 63%, Si 25%", "motion": "shifts Si₂O₇ groups"}, {"frequency_cm-1": 184, "symmetry": "Bu (⊥ b)", "relative_intensity": 15, "raman_active": false, "kinetic_energy": "O 61%, Zn 16%"}, {"frequency_cm-1": 185, "symmetry": "Bg", "relative_intensity": null, "raman_active": true, "kinetic_energy": "O 68%, Zn 20%"}, {"frequency_cm-1": 187, "symmetry": "Au (∥ b)", "relative_intensity": 19, "raman_active": false, "kinetic_energy": "O 48%, Si 22%, Zn 17%"}, {"frequency_cm-1": 192, "symmetry": "Ag", "relative_intensity": null, "raman_active": true, "kinetic_energy": "O 87%", "motion": "bends Si₂O₇ groups"}, {"frequency_cm-1": 206, "symmetry": "Bg", "relative_intensity": null, "raman_active": true, "kinetic_energy": "O 73%"}, {"frequency_cm-1": 210, "symmetry": "Au (∥ b)", "relative_intensity": 2, "raman_active": false, "kinetic_energy": "O 83%", "motion": "bends Si₂O₇ groups"}, {"frequency_cm-1": 226, "symmetry": "Ag", "relative_intensity": null, "raman_active": true, "kinetic_energy": "O 81%, Si 15%", "motion": "bends Si₂O₇ groups"}, {"frequency_cm-1": 239, "symmetry": "Au (∥ b)", "relative_intensity": 0, "raman_active": false, "kinetic_energy": "O 98%", "motion": "bends Si₂O₇ groups"}, {"frequency_cm-1": 272, "symmetry": "Bu (⊥ b)", "relative_intensity": 8, "raman_active": false, "kinetic_energy": "O 71%, Zn 23%"}, {"frequency_cm-1": 278, "symmetry": "Bg", "relative_intensity": null, "raman_active": true, "kinetic_energy": "O 73%, Zn 21%"}, {"frequency_cm-1": 283, "symmetry": "Bg", "relative_intensity": null, "raman_active": true, "kinetic_energy": "O 63%, Si 25%", "motion": "bends Si₂O₇ groups"}, {"frequency_cm-1": 294, "symmetry": "Bg", "relative_intensity": null, "raman_active": true, "kinetic_energy": "O 79%", "motion": "bends Si₂O₇ groups"}, {"frequency_cm-1": 298, "symmetry": "Bu (⊥ b)", "relative_intensity": 10, "raman_active": false, "kinetic_energy": "O 44%, Zn 28%, Si 28%"}, {"frequency_cm-1": 334, "symmetry": "Bu (⊥ b)", "relative_intensity": 0, "raman_active": false, "kinetic_energy": "O 84%", "motion": "bends Si₂O₇ groups"}, {"frequency_cm-1": 344, "symmetry": "Ag", "relative_intensity": null, "raman_active": true, "kinetic_energy": "O 94%", "motion": "bends Si₂O₇ groups"}, {"frequency_cm-1": 359, "symmetry": "Au (∥ b)", "relative_intensity": 0, "raman_active": false, "kinetic_energy": "O 94%", "motion": "bends Si₂O₇ groups"}, {"frequency_cm-1": 410, "symmetry": "Ag", "relative_intensity": null, "raman_active": true, "kinetic_energy": "O 89%", "motion": "bends Si₂O₇ groups"}, {"frequency_cm-1": 437, "symmetry": "Bu (⊥ b)", "relative_intensity": 34, "raman_active": false, "kinetic_energy": "O 78%, Si 21%", "motion": "bends Si₂O₇ groups"}, {"frequency_cm-1": 439, "symmetry": "Bu (⊥ b)", "relative_intensity": 34, "raman_active": false, "kinetic_energy": "O 74%, Si 25%", "motion": "bends Si₂O₇ groups"}, {"frequency_cm-1": 446, "symmetry": "Bg", "relative_intensity": null, "raman_active": true, "kinetic_energy": "O 94%", "motion": "bends Si₂O₇ groups"}, {"frequency_cm-1": 447, "symmetry": "Au (∥ b)", "relative_intensity": 3, "raman_active": false, "kinetic_energy": "O 85%", "motion": "bends Si₂O₇ groups"}, {"frequency_cm-1": 449, "symmetry": "Au (∥ b)", "relative_intensity": 4, "raman_active": false, "kinetic_energy": "O 90%", "motion": "bends Si₂O₇ groups"}, {"frequency_cm-1": 459, "symmetry": "Ag", "relative_intensity": null, "raman_active": true, "kinetic_energy": "O 64%, Si 31%", "motion": "bends Si₂O₇ groups"}, {"frequency_cm-1": 471, "symmetry": "Ag", "relative_intensity": null, "raman_active": true, "kinetic_energy": "O 99%", "motion": "bends Si₂O₇ groups"}, {"frequency_cm-1": 477, "symmetry": "Bg", "relative_intensity": null, "raman_active": true, "kinetic_energy": "O 66%, Si 31%", "motion": "bends Si₂O₇ groups"}, {"frequency_cm-1": 478, "symmetry": "Au (∥ b)", "relative_intensity": 0, "raman_active": false, "kinetic_energy": "O 86%", "motion": "bends Si₂O₇ groups"}, {"frequency_cm-1": 506, "symmetry": "Bu (⊥ b)", "relative_intensity": 4, "raman_active": false, "kinetic_energy": "O 75%, Si 19%", "motion": "bends Si₂O₇ groups"}, {"frequency_cm-1": 527, "symmetry": "Bg", "relative_intensity": null, "raman_active": true, "kinetic_energy": "O 78%, Si 19%", "motion": "bends Si₂O₇ groups"}, {"frequency_cm-1": 539, "symmetry": "Au (∥ b)", "relative_intensity": 14, "raman_active": false, "kinetic_energy": "O 66%, Si 31%", "motion": "bends Si₂O₇ groups"}, {"frequency_cm-1": 540, "symmetry": "Bu (⊥ b)", "relative_intensity": 5, "raman_active": false, "kinetic_energy": "O 82%", "motion": "bends Si₂O₇ groups"}, {"frequency_cm-1": 546, "symmetry": "Bg", "relative_intensity": null, "raman_active": true, "kinetic_energy": "O 79%, Si 15%", "motion": "bends Si₂O₇ groups"}, {"frequency_cm-1": 559, "symmetry": "Ag", "relative_intensity": null, "raman_active": true, "kinetic_energy": "O 69%, Si 31%", "motion": "bends Si₂O₇ groups"}, {"frequency_cm-1": 629, "symmetry": "Au (∥ b)", "relative_intensity": 7, "raman_active": false, "kinetic_energy": "O 50%, Si 50%", "motion": "stretches Si–O symmetrically"}, {"frequency_cm-1": 646, "symmetry": "Ag", "relative_intensity": null, "raman_active": true, "kinetic_energy": "O 52%, Si 47%", "motion": "stretches Si–O symmetrically"}, {"frequency_cm-1": 814, "symmetry": "Bg", "relative_intensity": null, "raman_active": true, "kinetic_energy": "O 85%, Si 15%", "motion": "stretches Si–O"}, {"frequency_cm-1": 819, "symmetry": "Bu (⊥ b)", "relative_intensity": 52, "raman_active": false, "kinetic_energy": "O 85%", "motion": "stretches Si–O"}, {"frequency_cm-1": 892, "symmetry": "Au (∥ b)", "relative_intensity": 2, "raman_active": false, "kinetic_energy": "O 78%, Si 22%", "motion": "stretches Si–O symmetrically"}, {"frequency_cm-1": 893, "symmetry": "Ag", "relative_intensity": null, "raman_active": true, "kinetic_energy": "O 78%, Si 22%", "motion": "stretches Si–O symmetrically"}, {"frequency_cm-1": 895, "symmetry": "Bu (⊥ b)", "relative_intensity": 100, "raman_active": false, "kinetic_energy": "O 55%, Si 45%", "motion": "stretches Si–O antisymmetrically"}, {"frequency_cm-1": 907, "symmetry": "Ag", "relative_intensity": null, "raman_active": true, "kinetic_energy": "O 58%, Si 42%", "motion": "stretches Si–O antisymmetrically"}, {"frequency_cm-1": 912, "symmetry": "Bg", "relative_intensity": null, "raman_active": true, "kinetic_energy": "O 55%, Si 45%", "motion": "stretches Si–O antisymmetrically"}, {"frequency_cm-1": 956, "symmetry": "Bu (⊥ b)", "relative_intensity": 40, "raman_active": false, "kinetic_energy": "O 87%", "motion": "stretches Si–O antisymmetrically"}, {"frequency_cm-1": 959, "symmetry": "Bg", "relative_intensity": null, "raman_active": true, "kinetic_energy": "O 80%, Si 20%", "motion": "stretches Si–O antisymmetrically"}, {"frequency_cm-1": 961, "symmetry": "Au (∥ b)", "relative_intensity": 9, "raman_active": false, "kinetic_energy": "O 57%, Si 43%", "motion": "stretches Si–O antisymmetrically"}, {"frequency_cm-1": 979, "symmetry": "Bu (⊥ b)", "relative_intensity": 0, "raman_active": false, "kinetic_energy": "O 56%, Si 44%", "motion": "stretches Si–O antisymmetrically"}, {"frequency_cm-1": 979, "symmetry": "Au (∥ b)", "relative_intensity": 93, "raman_active": false, "kinetic_energy": "O 53%, Si 47%", "motion": "stretches Si–O antisymmetrically"}, {"frequency_cm-1": 979, "symmetry": "Bg", "relative_intensity": null, "raman_active": true, "kinetic_energy": "O 61%, Si 39%", "motion": "stretches Si–O antisymmetrically"}, {"frequency_cm-1": 984, "symmetry": "Ag", "relative_intensity": null, "raman_active": true, "kinetic_energy": "O 54%, Si 46%", "motion": "stretches Si–O antisymmetrically"}]}, "ground_state": {"method": "r²SCAN", "program": "dft", "energy_above_hull_meV_per_atom": 0, "magnetic_order": "none"}, "notes_on_the_results": {"notes": ["The second strongest line, at 979 cm⁻¹, is 93% as strong as the strongest, so a small error could make them change places.", "The Born charges, as means over directions and each element's atoms, are 2.67 for Ba, 2.04 for Zn, 2.95 for Si and −1.90 for O."]}, "run_times": {"this_property": ["r²SCAN DFPT Γ-point phonons, permittivity and Born charges with their ground state (24 atoms, 30 k-points, 30-point k-mesh for the density and further k-points of its own for the field's response): 55 s on 16 vCPUs (Intel Xeon)."]}}